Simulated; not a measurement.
{"formula": "CaMgRh", "space_group": "Pnma", "property": "Bader charges", "method": {"name": "r²SCAN, with Bader's analysis of the density", "program": "our DFT code", "known_error": "In our tests on over 100 crystals, our DFT code's and VASP's mean charges of an element differed by 0.01 e in the median, and by about 0.3 e at most, in perchlorates, where our DFT code's match a calculation with all the electrons."}, "notes": ["A Bader charge is not an oxidation state: in a salt it's usually smaller, and in an alloy it also counts how the atoms share the space.", "Our own script averages the atoms' charges, and gives any maximum of the density on a bond between two like atoms of a non-metal or metalloid to those atoms.", "Electrons between the atoms, as in an electride, count as an atom's unless the density has a maximum there."], "values": {"mean_charges_e": {"Ca": 1.29, "Mg": 1.37, "Rh": -2.67}, "mean_basin_volumes_Å3": {"Ca": 14.4, "Mg": 8.0, "Rh": 40.6}}, "structure": {"cell": {"a": 7.205, "b": 4.173, "c": 8.376}, "sites": [["Ca", "4c", 0.0268, 0.25, 0.1737], ["Mg", "4c", 0.1392, 0.25, 0.5574], ["Rh", "4c", 0.2733, 0.25, 0.8683]], "relaxed_in": "r²SCAN", "starting_structure": "a calculated one from the Alexandria database"}, "ground_state": {"method": "r²SCAN", "program": "our DFT code", "energy_above_hull_meV_per_atom": 8, "magnetic_order": "none"}, "run_times": {"this_property": ["Our DFT code, r²SCAN single point with Bader charges (12 atoms, 360 k-points): 14 s on 16 vCPUs (AMD EPYC)."]}}